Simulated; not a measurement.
{"formula": "Sr3W2O9", "space_group": "C2/c", "property": "lattice thermal conductivity", "of": {"temperature_K": 300}, "method": {"name": "the phonons' Boltzmann equation with three-phonon, four-phonon and isotope scattering, and wave-like tunnelling between branches, on forces from r²SCAN", "program": "The DFT code, phono3py 4.13 and FourPhonon 1.3, with our own scripts for the force constants", "known_error": "In our test of r²SCAN near 300 K on 7 crystals with such strongly damped phonons, it was typically a factor of 1.4 from the measured value, and mostly too low."}, "notes": ["The conductivity is a mean over directions, for the perfect lattice as it is at 0 K, whether or not that survives to this temperature.", "The force constants were fitted to the forces in 70 randomly displaced supercells, with Born charges found by perturbation theory with r²SCAN.", "The strongest bonds set the cubic forces' share, which says little of a loosely held atom.", "The carriers' medians are weighted by the heat that each mode carries, and that of the free path needn't be the product of the other two. These medians follow whichever modes still carry the heat, so more scattering can raise them.", "Branches are counted from the lowest at each wavevector.", "The phonons' mesh has 210 wavevectors, and a listed mode's share of the heat is that of all its equivalent wavevectors together. The modes nearest Γ also stand for the longer waves that the mesh misses, so their shares, and those of the lowest frequencies, depend on the mesh.", "Tunnelling between branches is in the conductivity, and is left out of the shares of the heat and of the medians. Tunnelling isn't calculated again for any figure in grains, with one isotope or without four-phonon scattering.", "The grains' walls are taken to scatter every phonon.", "Wavevectors q are in the reciprocal axes of the conventional cell.", "The values leave out spin–orbit coupling.", "The remaining notes are on the crystal's structure and ground state.", "The measured crystal that matches it was made under high pressure, and may be only metastable at normal pressure.", "In a wide-gap oxide of Ti, V, Nb, Ta, Mo or W, the gap in r²SCAN is typically 0 to 15% below the measured edge of absorption, by our tests."], "caution": "Some of these results are doubtful; see the notes after them.", "structure": {"cell": {"a": 9.666, "b": 5.585, "c": 13.778, "beta": 103.15}, "sites": [["Sr", "4e", 0, 0.2405, 0.25], ["Sr", "8f", 0.1036, 0.2517, 0.5629], ["W", "8f", 0.1988, 0.259, 0.844], ["O", "4e", 0, 0.7472, 0.25], ["O", "8f", 0.1163, 0.2061, 0.0906], ["O", "8f", 0.1202, 0.4829, 0.9124], ["O", "8f", 0.158, 0.0075, 0.4061], ["O", "8f", 0.2441, 0.4295, 0.2614]], "relaxed_in": "r²SCAN", "starting_structure": "a measured one from the Crystallography Open Database"}, "values": {"conductivity_W_per_m_K": 1.7, "conductivity_by_axis_W_per_m_K": {"a": 2.0, "b": 1.9, "c": 1.1}, "isotopically_pure_conductivity_W_per_m_K": 1.7, "conductivity_in_100_nm_grains_W_per_m_K": 1.6, "lattice_thermal_diffusivity_mm2_per_s": 0.67, "isochoric_heat_capacity_MJ_per_m3_K": 2.51, "heat_carriers": {"median_free_path_nm": 2.2, "median_speed_km_per_s": 2.1, "median_lifetime_ps": 1.6, "percent_of_heat_capacity_that_carries_half_the_heat": 3.1}, "frequency_below_which_heat_is_carried_cm-1": {"50%": 77, "90%": 373}, "percent_of_heat_by_frequency_cm-1": {"0 to 100": 59, "100 to 200": 18, "200 to 300": 8, "300 to 400": 8, "400 to 500": 3, "500 to 600": 0, "600 to 700": 2, "over 700": 3}, "percent_of_heat_by_branch": {"1": 12, "2": 17, "3": 10, "4": 4, "5": 6, "6": 2, "7 to 84": 49}, "modes_that_carry_the_most_heat": [{"branch": 3, "at": "q = (1/5, 0, 0)", "equivalent_wavevectors": 2, "frequency_cm-1": 38, "speed_km_per_s": 5.3, "lifetime_ps": 8.9, "percent_of_heat": 4.0}, {"branch": 2, "at": "q = (1/5, 0, 0)", "equivalent_wavevectors": 2, "frequency_cm-1": 21, "speed_km_per_s": 2.9, "lifetime_ps": 23, "percent_of_heat": 3.1}, {"branch": 3, "at": "q = (0, 1/7, 0)", "equivalent_wavevectors": 2, "frequency_cm-1": 45, "speed_km_per_s": 5.0, "lifetime_ps": 5.3, "percent_of_heat": 2.9}, {"branch": 1, "at": "q = (1/5, 0, 0)", "equivalent_wavevectors": 2, "frequency_cm-1": 21, "speed_km_per_s": 2.8, "lifetime_ps": 14, "percent_of_heat": 1.9}, {"branch": 2, "at": "q = (0, 1/7, 1/3)", "equivalent_wavevectors": 4, "frequency_cm-1": 35, "speed_km_per_s": 2.8, "lifetime_ps": 6.2, "percent_of_heat": 1.7}, {"branch": 5, "at": "q = (1/5, 1/7, 0)", "equivalent_wavevectors": 4, "frequency_cm-1": 59, "speed_km_per_s": 4.1, "lifetime_ps": 2.7, "percent_of_heat": 1.5}, {"branch": 5, "at": "q = (0, 1/7, 1/3)", "equivalent_wavevectors": 4, "frequency_cm-1": 59, "speed_km_per_s": 4.4, "lifetime_ps": 2.2, "percent_of_heat": 1.4}, {"branch": 2, "at": "q = (1/5, 1/7, 0)", "equivalent_wavevectors": 4, "frequency_cm-1": 33, "speed_km_per_s": 2.7, "lifetime_ps": 5.8, "percent_of_heat": 1.4}], "heat_capacity_weighted_anharmonic_linewidth_percent_of_frequency": 4.3, "cubic_forces_at_classical_thermal_displacements_percent_of_harmonic": 14, "four_phonon_percent_of_heat_carrying_phonons_scattering": 15, "tunnelling_percent_of_conductivity": 38}, "ground_state": {"method": "r²SCAN", "program": "dft", "energy_above_hull_meV_per_atom": 17, "magnetic_order": "none"}, "notes_on_the_results": {"notes": ["The conductivity would be 13% higher without four-phonon scattering, and unchanged in the relaxation-time approximation.", "Our own correction for the longest sound waves, which phono3py's mesh samples poorly, gives 7% of the conductivity.", "At 300 K its phonons are strongly damped. Heat then also shifts their frequencies, which is left out, and can change the value by a third or more.", "A separate calculation of its harmonic spectrum, by frozen waves, found no imaginary mode at its own wavevectors."]}, "run_times": {"this_property": ["Drawing of randomly displaced supercells: 4 s on 4 vCPUs (AMD EPYC).", "r²SCAN single point, 74 runs: from 7 s (84 atoms, 3 k-points) to 45 s (140 atoms, 2×2×2 k-mesh) on 16 vCPUs (AMD EPYC), summing to 22 min.", "r²SCAN DFPT permittivity and Born charges with their ground state (28 atoms, 30 k-points, 30-point k-mesh for the density and further k-points of its own for the field's response): 34 s on 16 vCPUs (AMD EPYC).", "phono3py and FourPhonon, phonon Boltzmann transport with three-phonon scattering and randomly sampled four-phonon processes, after a fit of force constants to given forces (28 atoms, 210 three-phonon q-points): 10 min on 16 vCPUs (AMD EPYC).", "Together these used 8.7 vCPU-hours."]}}